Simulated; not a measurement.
{"formula": "YPt2In", "space_group": "P6_3/mmc", "property": "surface energy and work function", "of": {"face": "(1 0 -1 0)", "terminations": ["YPt2, with YPt2 at 1.31 Å beneath it as cut", "2 In, with YPt2 at 1.31 Å beneath it as cut"]}, "method": {"name": "r²SCAN on a slab", "program": "dft", "known_error": "In our r²SCAN tests, work functions were 0.2 eV too low on average and up to 0.7 (37 faces of 16 crystals), and five elements' mean surface energies within 21% of measurement; compounds' are untested."}, "notes": ["The surface stress is rough: in our test on one face of a metal, it went from 0.8 to 1.9 N/m with the mesh and the thickness.", "The cut breaks 14.6 Pt–In (2.75 Å), 14.6 Y–In (3.46 Å), 9.8 Y–Pt (2.99 Å) and 4.9 Pt–Pt (3.10 Å) bonds per nm², for the two new faces together.", "The slab's two sides differ, so its energy and stress are their means, and any pair of numbers is in the order of the terminations.", "The slab is bare and stoichiometric. A learned potential (PET-OMat) chose its cut and starting positions, from which r²SCAN relaxed it, with its middle held. A reconstruction may have been missed, and no other thickness was tried.", "The values leave out spin–orbit coupling."], "structure": {"cell": {"a": 4.548, "c": 9.015}, "sites": [["Y", "2c", "1/3", "2/3", 0.25], ["Pt", "4f", "1/3", "2/3", 0.591], ["In", "2a", 0, 0, 0]], "relaxed_in": "r²SCAN", "starting_structure": "a calculated one from the Materials Project", "slab": {"atoms": 24, "thickness_A": 11.8, "surface_cell": {"a": 4.55, "b": 9.01, "gamma": 90.0}}}, "values": {"mean_surface_energy_J_per_m2": 1.38, "work_function_eV": [3.73, 3.98], "mean_tensile_surface_stress_averaged_over_directions_N_per_m": 1.4, "outer_atoms_move_out_from_slab_middle_A": [{"Y": -0.23, "Pt": -0.16}, {"In": 0.0}]}, "ground_state": {"method": "r²SCAN", "program": "dft", "energy_above_hull_meV_per_atom": 0, "magnetic_order": "none"}, "notes_on_the_results": {"notes": ["Another cut of this face gives 1.38 J/m²."]}, "run_times": {"this_property": ["The learned potential PET-OMat, first guess at the structure, which DFT may not use (8 atoms): 9 s on 4 vCPUs (AMD EPYC).", "The learned potential PET-OMat, screening and relaxations of candidate slabs, 3 runs (at most 112 atoms): from 29 s (1 face) to 3.5 min (13 faces) on 16 vCPUs (AMD EPYC), summing to 5.0 min.", "r²SCAN relaxation in a fixed cell, 6 runs (cell with vacuum): from 19 s (16 atoms, 64 k-points, 5 steps) to 1.8 min (32 atoms, 32 k-points, 5 steps) on 16 vCPUs (AMD EPYC), summing to 6.2 min.", "r²SCAN single point, 8 runs: from 19 s (16 atoms, 144 k-points, cell with vacuum) to 1.7 min (48 atoms, 36 k-points, cell with vacuum) on 16 vCPUs (AMD EPYC), summing to 7.1 min.", "r²SCAN single point, 3 runs (8 atoms): from 20 s (1,152 k-points) to 89 s (1,320 k-points) on 4 vCPUs (AMD EPYC), summing to 2.7 min.", "Together these used 5.1 vCPU-hours.", "These runs were for 6 cuts of its faces together."]}}